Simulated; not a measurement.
{"formula": "Ca5Sb3", "space_group": "P6_3/mcm", "property": "Raman spectrum", "method": {"name": "harmonic modes at Γ, from force constants by displacements in r²SCAN+rVV10", "program": "The DFT code, with our own scripts for the modes and their symmetries", "known_error": "In our tests on 8 metals, half of 23 measured Raman lines were met within 2.1%, but three were 13 to 15% off."}, "notes": ["Only a few kinds of bond are examined in naming a mode's motion, so it may also stretch others.", "The lines' areas aren't calculated.", "Scattering by magnons is left out.", "The k-points can move a metal's low modes far: in our tests a denser mesh raised one by half in one metal, and made a large imaginary one real in another.", "The values leave out spin–orbit coupling.", "The remaining notes are on the crystal's structure and ground state.", "A real form can lie above another if it is made at high pressure or temperature. DFT can also misrank two forms, as r²SCAN puts rutile above anatase, and hcp Co above bcc."], "caution": "Some of these results are doubtful; see the notes after them.", "structure": {"cell": {"a": 9.012, "c": 6.939}, "sites": [["Ca", "4d", "1/3", "2/3", 0], ["Ca", "6g", 0.2519, 0, 0.25], ["Sb", "6g", 0.6114, 0, 0.25]], "relaxed_in": "r²SCAN+rVV10", "starting_structure": "a measured one from the Crystallography Open Database"}, "values": {"lines_allowed_by_symmetry": 10, "strongest_line_cm-1": null, "strongest_line_percent_of_area": null, "strongest_line_efficiency_1e-9_per_cm_per_sr": null, "total_efficiency_1e-9_per_cm_per_sr": null, "lines": [{"frequency_cm-1": 49, "symmetry": "E1g", "kinetic_energy_and_motion": "Ca 82%, Sb 18%; stretches Ca–Sb"}, {"frequency_cm-1": 86, "symmetry": "E1g", "kinetic_energy_and_motion": "Sb 67%, Ca 33%"}, {"frequency_cm-1": 88, "symmetry": "E2g", "kinetic_energy_and_motion": "Sb 78%, Ca 22%"}, {"frequency_cm-1": 111, "symmetry": "E2g", "kinetic_energy_and_motion": "Ca 52%, Sb 48%"}, {"frequency_cm-1": 116, "symmetry": "A1g", "kinetic_energy_and_motion": "Sb 92%"}, {"frequency_cm-1": 127, "symmetry": "E2g", "kinetic_energy_and_motion": "Sb 55%, Ca 45%"}, {"frequency_cm-1": 149, "symmetry": "E1g", "kinetic_energy_and_motion": "Ca 85%; stretches Ca–Sb"}, {"frequency_cm-1": 178, "symmetry": "E2g", "kinetic_energy_and_motion": "Ca 87%; stretches Ca–Sb"}, {"frequency_cm-1": 182, "symmetry": "A1g", "kinetic_energy_and_motion": "Ca 92%"}, {"frequency_cm-1": 237, "symmetry": "E2g", "kinetic_energy_and_motion": "Ca 94%; stretches Ca–Sb"}], "optical_modes_by_where_symmetry_allows_them": {"Raman": "2A1g + 3E1g + 5E2g", "infrared": "2A2u + 4E1u", "neither Raman nor infrared": "3A2g + B1g + 3B1u + 2B2g + 2B2u + 3E2u"}}, "ground_state": {"method": "r²SCAN+rVV10", "program": "dft", "energy_above_hull_meV_per_atom": 9, "magnetic_order": "ferromagnetic", "kind_of_order_is_decided_in_this_method": false}, "notes_on_the_results": {"notes": ["In r²SCAN+rVV10 the crystal has no gap, so any laser would be in resonance.", "A separate calculation of its harmonic spectrum, by frozen waves, found no imaginary mode at its own wavevectors.", "The remaining notes are on the crystal's structure and ground state.", "The crystal lies 9 meV per atom above another structure of this formula, one from the Materials Project in space group Pnma.", "The magnetic order is undecided, since a rougher run with opposed spins, which are slight within the atomic spheres, ended near or below parallel spins and wasn't followed up. DFT often gives a metal weak moments that the real one lacks, so this one's may not be real.", "The ground state's bands, in r²SCAN+rVV10, touch or overlap only slightly, and that functional can close a real gap."]}, "run_times": {"this_property": ["r²SCAN+rVV10 finite-difference Γ-point phonons with their ground state (16 atoms, 252 k-points, spin-polarised): 13 min on 16 vCPUs (AMD EPYC)."]}}